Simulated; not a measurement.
{"formula": "CuMnO2", "space_group": "C2/m", "property": "core-level binding energy in X-ray photoemission", "of": {"line": "Cu 2p3/2"}, "method": {"name": "r²SCAN+U (U = 1.7 eV on Mn) without the valence electrons' spin–orbit coupling, with a core electron taken out of one atom in a supercell of 64 atoms, and the valence electrons relaxed (ΔSCF)", "program": "dft", "known_error": "We have set no line with a U against a measurement. Without one, r²SCAN's own energies in crystals with a gap were usually too high, by up to 1.3 eV for a 1s line and 3.8 for others."}, "notes": ["The spins were started in the crystal's antiferromagnetic order.", "Counted from the valence band's top, an energy tells as much of that top as of the atom's charge, and a spectrum that is counted from the Fermi level would lie higher.", "The energies are the calculation's own, with no measured line to set their scale. In the supercell, the DFT code's search for a lower state of the electrons was off. Satellites, vibrations and surfaces are left out.", "The remaining notes are on the crystal's structure and ground state.", "In our tests on oxides, the gap in r²SCAN with a U missed measured ones by 0.5 eV on average, and was about as often too wide as too narrow.", "r²SCAN+U can choose the wrong magnetic order, or give one to a crystal that really has none."], "caution": "The crystal's structure or ground state is in some doubt; see the notes after the results.", "structure": {"cell": {"a": 5.617, "b": 2.895, "c": 5.87, "beta": 103.99}, "sites": [["Cu", "2a", 0, 0, 0], ["Mn", "2d", 0, 0.5, 0.5], ["O", "4i", 0.0937, 0, 0.3197]], "relaxed_in": "r²SCAN+U (U = 1.7 eV on Mn)", "starting_structure": "a calculated one from the Materials Project"}, "values": {"binding_energy_from_the_valence_band_top_eV": 935.26, "counted_from": "the valence band's top"}, "ground_state": {"method": "r²SCAN+U", "program": "dft", "energy_above_hull_meV_per_atom": 0, "magnetic_order": "antiferromagnetic"}, "notes_on_the_results": {"notes": ["The same calculation in plain r²SCAN gives 935.33 eV.", "The hole leaves the supercell charged. The DFT code adds 0.25 eV for its periodic images, with the electrons' permittivity of 6.8 to 11.4 that it gives in PBEsol+U.", "The remaining notes are on the crystal's structure and ground state.", "In its magnetic order, a distortion strains the crystal by up to 0.3%, which is averaged out in the structure that is given."]}, "run_times": {"this_property": ["r²SCAN+U single point (8 atoms, 96 k-points, spin-polarised): 13 s on 4 vCPUs (AMD EPYC).", "PBEsol+U DFPT permittivity and Born charges with their ground state (8 atoms, 330 k-points, further k-points of its own for the field's response, spin-polarised): 61 s on 16 vCPUs (AMD EPYC).", "pydefect, image-charge correction: 2 s on 4 vCPUs (AMD EPYC).", "r²SCAN+U ΔSCF core-level binding energy from a ground state and a core-hole run (64 atoms, 12 k-points, spin-polarised): 5.2 min on 16 vCPUs (AMD EPYC).", "r²SCAN single point (8 atoms, 96 k-points, spin-polarised): 23 s on 4 vCPUs (AMD EPYC).", "r²SCAN ΔSCF core-level binding energy from a ground state and a core-hole run (64 atoms, 12 k-points, spin-polarised): 5.4 min on 16 vCPUs (AMD EPYC).", "Together these used 3.1 vCPU-hours."]}}